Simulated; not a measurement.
{"formula": "Ag2Mn3Br8", "space_group": "R-3m", "property": "electric field gradients and quadrupole couplings", "method": {"name": "r²SCAN+U+rVV10 (U = 1.7 eV on Mn)", "program": "dft", "known_error": "In our tests on 74 crystals, none a known magnet or with a U, 83 quadrupole couplings lay typically 10% from the measured ones, but small ones can be far off, and in four salts with nearly degenerate d orbitals Fe's Mössbauer splittings were mostly 1.6 to 3 times too large."}, "notes": ["The gradients are for atoms at rest. Vzz is the tensor's principal value of largest size. A coupling is the size of eQVzz/h, for the isotope's tabulated quadrupole moment Q (Stone, IAEA, INDC(NDS)-0833, 2021). A site's number counts its element's sites in the structure's order.", "The gradients are those of the magnetic state, whose order, uneven filling of the orbitals or slight distortion can give a site a gradient or an asymmetry that the structure's symmetry forbids. Where it makes a site's atoms differ, the largest is given. An NQR line leaves out the hyperfine field of that order, which would split it.", "The remaining notes are on the crystal's structure and ground state.", "In our tests on five chlorides and bromides, the gap in r²SCAN with a U was up to 1.5 eV too narrow.", "r²SCAN+U+rVV10 can choose the wrong magnetic order, or give one to a crystal that really has none."], "values": {"sites": {"Ag": {"Vzz_1e21_V_per_m2": -3.13, "asymmetry": 0.0}, "Mn": {"Vzz_1e21_V_per_m2": 0.183, "asymmetry": 0.8, "isotope": "55Mn", "quadrupole_coupling_size_MHz": 1.46, "highest_NQR_line_MHz": 0.4}, "Br1": {"Vzz_1e21_V_per_m2": -2.47, "asymmetry": 0.0, "Vzz_axis": "along c", "isotope": "79Br", "quadrupole_coupling_size_MHz": 18.4, "highest_NQR_line_MHz": 9.21}, "Br2": {"Vzz_1e21_V_per_m2": -9.13, "asymmetry": 0.77, "Vzz_axis": "towards a neighbouring Ag", "isotope": "79Br", "quadrupole_coupling_size_MHz": 68.2, "highest_NQR_line_MHz": 37.3}}}, "structure": {"cell": {"a": 7.713, "c": 20.293}, "sites": [["Ag", "6c", 0, 0, 0.3362], ["Mn", "9d", 0.5, 0, 0.5], ["Br", "6c", 0, 0, 0.0919], ["Br", "18h", 0.1632, 0.8368, 0.2426]], "relaxed_in": "r²SCAN+U+rVV10 (U = 1.7 eV on Mn)", "starting_structure": "a calculated one, made by putting other elements into a structure from the Materials Project or the Crystallography Open Database and relaxing it with the learned potential PET-OMat"}, "ground_state": {"method": "r²SCAN+U+rVV10", "program": "dft", "energy_above_hull_meV_per_atom": 34, "magnetic_order": "antiferromagnetic"}, "notes_on_the_results": {"notes": ["By Löwdin's projections, Br1's p orbital along the axis of Vzz holds 1.87 electrons, and the two across it 1.85 each on average; Br2's p orbital along the axis of Vzz holds 1.90 electrons, and the two across it 1.85 each on average. These counts move charge from anions to cations, so they compare only between sites with like neighbours, and to about 0.03 electron. In our tests an imbalance of under 0.2 electron followed the gradient poorly."]}, "run_times": {"this_property": ["r²SCAN+U+rVV10 single point with electric field gradients (26 atoms, 64 k-points, spin-polarised): 39 s on 16 vCPUs (Intel Xeon).", "r²SCAN+U+rVV10 single point (26 atoms, 64 k-points, spin-polarised): 69 s on 16 vCPUs (Intel Xeon).", "Together these used 29 vCPU-minutes."]}}